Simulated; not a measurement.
{"formula": "LaAlO3", "space_group": "R-3c", "property": "relaxed structure and ground state", "method": {"name": "vdW-DF2", "program": "VASP 6.6.1", "in_general": "The crystal is relaxed with density functional theory in VASP, a plane-wave PAW code, using vdW-DF2, a nonlocal van der Waals functional, with spin. DFT starts from a learned potential's guess (PET-MAD or PET-OMat) where that lies near the starting structure, and from the starting structure too where the guess goes far. A few collinear magnetic orders are tried wherever a moment survives, and the relaxation keeps the starting symmetry unless such an order lowers it. All this is at 0 K, for perfectly ordered crystals, without zero-point energy, spin–orbit coupling or a Hubbard U. VASP gives the energies, forces and stresses, and our own optimiser moves the atoms and the cell, with the stress corrected for the finite cutoff."}, "values": {"volume_Å3_per_atom": 11.68, "density_g_per_cm3": 6.08, "formation_energy_eV_per_atom": -3.627, "band_gap_eV": 3.98, "least_direct_gap_eV": 4.08, "magnetic_order": "none"}, "structure": {"cell": {"a": 5.494, "c": 13.4}, "sites": [["La", "6a", 0, 0, 0.25], ["Al", "6b", 0, 0, 0], ["O", "18e", 0.4648, 0, 0.25]], "relaxed_in": "vdW-DF2", "starting_structure": "a measured one from the Crystallography Open Database", "before_relaxation": {"space_group": "R-3c", "cell": {"a": 5.36, "c": 13.086}, "sites": [["La", "6a", 0, 0, 0.25], ["Al", "6b", 0, 0, 0], ["O", "18e", 0.4719, 0, 0.25]]}}, "measured": ["Measured at an unlisted temperature: a = 5.360 Å and c = 13.086 Å (Journal of Physics: Condensed Matter 12, 349, 2000; COD 1521190). The relaxed volume is 7.6% larger. In the measured cell, the relaxed fractional coordinates put every atom within 0.04 Å of its measured place."], "notes_on_the_results": {"notes": ["Relaxed LaAlO₃: space group R-3c, 10 atoms in the primitive cell, 11.68 Å³ per atom, 6.08 g/cm³", "Neighbours: La has 12 O (3 at 2.55, 6 at 2.75 and 3 at 2.94 Å) [LaO₁₂ cuboctahedron]. Al has 6 O at 1.95 Å [AlO₆ octahedron]. O has 2 Al at 1.95 Å (169° apart) and 4 La (1 at 2.55, 2 at 2.75 and 1 at 2.94 Å). The shortest La–Al distance is 3.35 Å, La–La 3.88 Å and Al–Al 3.88 Å.", "Formation energy: −3.627 eV per atom, from double hcp La (space group P6_3/mmc), fcc Al (space group Fm-3m) and O₂ molecules.", "Magnetism: no moments survive from a start with parallel spins.", "Band gap (vdW-DF2): 3.98 eV, indirect, from the zone-boundary point k = (0, 0.5, 1) to Γ. The least direct gap is 4.08 eV, at Γ. Here k is in the reciprocal axes of the conventional cell."]}, "run_times": {"this_calculation": ["VASP, vdW-DF2 single point, 2 runs (10 atoms): 41 s (50 k-points, spin-polarised, light settings) and 61 s (6×6×6 k-mesh) on 16 vCPUs (AMD EPYC).", "The learned potential PET-OMat, finite-difference Hessian to precondition DFT's relaxation (10 atoms): 8 s on 4 vCPUs (AMD EPYC).", "VASP, vdW-DF2 relaxation (10 atoms, 50 k-points, 8 steps): 3.9 min on 16 vCPUs (AMD EPYC).", "VASP, vdW-DF2 single point with band energies (10 atoms, 108 k-points, bands at 69 k-points): 88 s on 16 vCPUs (AMD EPYC).", "Together these used 1.9 vCPU-hours."]}}